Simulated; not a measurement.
{"step": "Ru(CH3)(Cp)* → Ru(Cp)* + CH3*", "abbreviations": {"Cp": "cyclopentadienyl, C5H5"}, "face": "Ru(0001)", "about": "Part of a network of reactions for the thermal atomic layer deposition of Ru on itself. The slab was cut from the crystal at rev-vdW-DF2's lattice (a = 2.711, c = 4.276 Å), and is 6.4 Å thick, with its lowest 50% of atoms held. In rev-vdW-DF2's tests of this slab with Cl, CO and an adatom, a finer k-mesh than the energies' moved an energy of adsorption by up to 0.01 eV (0.5%), a wider cell (where the site was the same) by 0.01 eV (0.6%), and more held layers by 0.07 eV (3.3%), where the percentages are of those energies' mean size.", "method": "Plane-wave PAW DFT in our DFT code. rev-vdW-DF2 made the structures and vibrations, from starts that learned potentials proposed, and r²SCAN+rVV10, optB88-vdW and RPBE are single points on those structures. optB88-vdW is close kin to rev-vdW-DF2, so their agreement shows little, and RPBE has no dispersion, so it binds large fragments too weakly. A star marks what is adsorbed. Each fragment is alone in its cell on a clean face, where a film that grows is crowded and rough. Energies are electronic, with no zero-point energy unless they say so. The slab is Ru64, with its lowest 32 atoms held, in a cell of 1.02 nm² by 25 Å, with a dipole correction. Its k-mesh is 2×2 shifted for structures and 3×3 shifted for energies, which are extrapolated from a Gaussian smearing of 0.2 eV. Each energy had a search for lower electronic states. rev-vdW-DF2's also tested for a magnet, and the other methods have spin only where it found one. Wavenumbers are with the slab held still, so by the reduced mass the stretch of a bond to one of its atoms is too low, by up to about half where that atom is much the lighter. Reactants and products are each at their lowest found, and apart, from runs that aren't among those timed here. Atoms count as bonded within 1.22 times the sum of their covalent radii plus 0.1 Å, and hollows of different stacking aren't told apart.", "search": "The learned potential PET-MAD began 18 scans and 40 guesses with the bonds half made, and refined the lowest, which it also tried at 24 other places. Another learned potential climbed from 32 copies of the lowest tops. A second search began from a low pose of Ru(CH3)(Cp)* that DFT had relaxed, and DFT also tried pulling that apart. DFT tried 2 of the lowest paths, and a lower one may exist. Moves between sites and conformers are taken to be faster than the step. One calculator jumped between all these structures, which is the likely cause of any warning on its trajectory's energy.", "known_errors": ["Against 15 barriers of small molecules on Ru, Rh, Ir and NiAl, derived from measurements (three are those of functionals that match molecular beams, one of them RPBE), the mean absolute error was 0.41 eV (46% of the mean size) in rev-vdW-DF2, 0.50 (55%) in r²SCAN+rVV10, 0.35 (39%) in optB88-vdW and 0.16 (18%) in RPBE. On average rev-vdW-DF2 put the 7 from the gas 0.56 eV (77%) too low, the 5 splittings on the surface 0.29 eV (31%) too low and the 3 recombinations 0.28 eV (22%) too high. In rev-vdW-DF2, 29 differences between them of over 0.2 eV (0.87 on average) were 58% off, and 86% had the right sign. So rev-vdW-DF2 missed our pass mark (0.2 eV and 25%, with differences under 50% off and 85% right in sign). RPBE met it. Trends between faces are barely tested. No measured case had a halogen, a precursor or a large ligand, or was on Mo or a silicide.", "In all 26 whole reactions that were checked against tabulated enthalpies (of metal halides, carbonyls and RuO₄), all four methods put the way from the gaseous precursor to the film too far uphill, by a mean 1.6 to 1.9 eV a molecule (47% to 57% of the mean size). Their spread doesn't show this error, and how it's shared among the steps is unknown.", "A random 162 steps were searched again on PET-MAD alone, about three times as hard and from another seed. In rev-vdW-DF2 its top was over 0.1 eV lower (about 14% of a typical barrier) in 24, and that much higher in 11. Only 10 of the lower ones were converged saddles that lead to the products, and those were at most 0.5 eV lower.", "As a test of the program alone, VASP made r²SCAN+rVV10 single points on the same structures for 1099 steps of smaller fragments without spin. Its barriers differed from our DFT code's by a mean 0.004 eV (0.6% of their mean size), and by at most 0.03."], "outcome": "On the lowest proposed path DFT found no saddle, and its start relaxed straight to the products. The top is no stationary point: DFT relaxed it with its reacting coordinates held where PET-MAD's path was highest, and with springs on any other bond within the adsorbate that was about to part.", "top_above_the_reactants_eV": {"rev-vdW-DF2": 0.34, "r²SCAN+rVV10": 0.34, "optB88-vdW": 0.33, "RPBE": -0.05, "range": "0.39 eV, 147% of their mean size (0.01 eV without RPBE)"}, "reaction_energy_eV": {"rev-vdW-DF2": -0.47, "r²SCAN+rVV10": -0.51, "optB88-vdW": -0.52, "RPBE": -0.91, "range": "0.44 eV, 73% of their mean size (0.05 eV without RPBE)", "signs": "agree"}, "rates": {"about": "By transition-state theory, at kT/h over the highest in free energy of the top and the two sides, with no tunnelling, diffusion or count of equivalent paths. Where two fragments meet, a constant is per site, and is to be multiplied by both coverages. The adsorbate's atoms vibrate harmonically on a rigid slab, with imaginary modes and those under 50 cm⁻¹ raised to that, which understates the entropy of what is loosely bound.", "°C": [200, 300, 400], "forward": {"rev-vdW-DF2_zero_point_change_to_the_top_eV": 0.05, "rev-vdW-DF2_prefactor_over_the_top_at_300_°C_per_s": "1.6e+12", "log10_rate_constant_per_s": {"rev-vdW-DF2": [8.1, 8.8, 9.2], "r²SCAN+rVV10": [8.1, 8.8, 9.3], "optB88-vdW": [8.1, 8.8, 9.3], "RPBE": [12.2, 12.2, 12.1], "range": [4.1, 3.4, 2.9], "range_without_RPBE": [0.0, 0.0, 0.1]}}, "backward": {"rev-vdW-DF2_zero_point_change_to_the_top_eV": -0.02, "rev-vdW-DF2_prefactor_over_the_top_at_300_°C_per_s": "4.7e+11", "log10_rate_constant_per_s": {"rev-vdW-DF2": [3.3, 4.7, 5.7], "r²SCAN+rVV10": [2.8, 4.3, 5.4], "optB88-vdW": [2.8, 4.3, 5.4], "RPBE": [2.6, 4.2, 5.3], "range": [0.7, 0.5, 0.4], "range_without_RPBE": [0.5, 0.4, 0.3]}}}, "in_rev-vdW-DF2": {"apart": {"Ru(CH3)(Cp)*": "Ru to 4 Ru; C to 1 Ru (×5)", "Ru(Cp)*": "Ru to 3 Ru", "CH3*": "C to 3 Ru"}, "along_the_path": {"top": {"eV_against_the_top_on_the_structures_mesh": 0.0, "parting_Ru1–C2_Å": 2.62, "bonded": "Ru to 3 Ru; C to 3 Ru; H to 1 Ru"}, "after": {"eV_against_the_top_on_the_structures_mesh": -0.49, "parting_Ru1–C2_Å": 3.75, "bonded": "Ru to 3 Ru; C to 3 Ru"}}, "at_the_top": {"bonds_to_the_slab_Å": {"Ru1–Ru(s)": [2.46, 2.71, 2.79], "C2–Ru(s)": [2.17, 2.36, 2.41], "H4–Ru(s)": [1.99]}, "own_bonds_Å": {"C2–H4": 1.16, "C2–H5": 1.15, "Ru1–C6": 2.21, "Ru1–C8": 2.21, "C6–C8": 1.43, "Ru1–C10": 2.2, "C8–C10": 1.44, "Ru1–C12": 2.21, "C10–C12": 1.44, "Ru1–C14": 2.21, "C6–C14": 1.44, "C12–C14": 1.43}, "bader_charge_e": -0.09, "bader_charges_e": {"Ru1": 0.35, "C2": -0.38, "C6": -0.1, "C8": -0.09, "C10": -0.1, "C12": -0.09, "C14": -0.11}, "work_function_eV": {"clean": 5.3, "with_it": 3.99}, "d_band_centre_of_the_bonded_atoms_when_clean_eV": -1.46, "largest_move_of_a_slab_atom_Å": 0.08, "wavenumbers_cm-1": "30 44 64 88 103 133 188 232 341 358 363 407 432 541 547 559 704 789 795 802 803 827 874 878 979 992 1039 1041 1094 1175 1239 1327 1335 1342 1355 1388 1401 2373 2481 2583 3114 3125 3139 3149 3155", "structure_Å": "Ru1 0.00 0.00 2.11; C2 -0.13 2.59 1.72; H3 -0.17 1.96 2.66; H4 -1.04 3.27 1.93; H5 0.78 3.24 1.96; C6 -0.99 -0.25 4.08; H7 -1.87 0.32 4.35; C8 -0.97 -1.50 3.40; H9 -1.84 -2.08 3.10; C10 0.40 -1.88 3.18; H11 0.75 -2.80 2.72; C12 1.24 -0.85 3.73; H13 2.32 -0.84 3.73; C14 0.38 0.16 4.28; H15 0.70 1.08 4.75; Ru(s) 1.29 -1.16 0.02; Ru(s) -0.09 1.26 0.00; Ru(s) -1.47 -1.15 0.04; Ru(s) -1.46 3.53 0.01; Ru(s) 1.28 3.53 0.00"}}, "notes": ["In RPBE the top lies below the reactants or the products, so the barrier is only the rise to the higher of those."], "doubts": ["Some of these results are doubtful; see the notes after them."], "notes_on_the_results": {"doubts": ["Ru(CH3)(Cp)* has a ring that lies on the slab, and holds its Ru by only one carbon, so it's well on the way to splitting."]}, "run_times": ["a search for a fragment's poses with the learned potential PET-MAD (79 atoms): 588 s on 16 vCPUs (AMD EPYC).", "a search for a step's saddles with the learned potential PET-MAD, 2 runs (79 atoms): 757 to 1,924 s each on 16 vCPUs (AMD EPYC, Intel Xeon).", "rev-vdW-DF2 search for a saddle and its ends in our DFT code, with the learned potential PET-MAD choosing the steps, 4 runs (79 atoms): 681 to 1,543 s each on 16 vCPUs (AMD EPYC, Intel Xeon).", "rev-vdW-DF2 relaxation of a slab in our DFT code (64 atoms): 29 s on 16 vCPUs (AMD EPYC).", "rev-vdW-DF2 single point on a slab in our DFT code, with a search for lower electronic states, 3 runs (64 to 79 atoms): 18 to 648 s each on 16 vCPUs (AMD EPYC, Intel Xeon).", "r²SCAN+rVV10 single point on a slab in our DFT code, with a search for lower electronic states, 2 runs (64 to 79 atoms): 115 to 390 s each on 16 vCPUs (AMD EPYC, Intel Xeon).", "optB88-vdW single point on a slab in our DFT code, with a search for lower electronic states, 2 runs (64 to 79 atoms): 35 to 77 s each on 16 vCPUs (AMD EPYC, Intel Xeon).", "RPBE single point on a slab in our DFT code, with a search for lower electronic states, 2 runs (64 to 79 atoms): 31 to 205 s each on 16 vCPUs (AMD EPYC, Intel Xeon).", "searches for saddles and their ends with a learned potential, and not DFT (79 atoms): 37 s on one shared H100.", "rev-vdW-DF2 force constants of an adsorbate by finite differences in our DFT code, 3 runs (79 atoms): 397 to 1,273 s each on 16 vCPUs (AMD EPYC, Intel Xeon)."]}